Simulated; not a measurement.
{"formula": "Cd3ZnS4", "space_group": "P-43m", "property": "point defect", "of": {"defect": "Mn on Zn's site"}, "method": {"name": "HSE06 supercell at one k-point, with the atoms held where r²SCAN left them after a search in PBEsol, and corrected for its size", "program": "VASP 6.6.1, with our DFT code for the band gap and the permittivities, and pydefect 0.10.1 for the correction", "known_error": "Twelve levels of V to Ni in five semiconductors, none an oxide or halide, lay 0.2 eV too near the valence band on average and up to 0.75."}, "notes": ["VASP then ran HSE06 on four of the defect's structures and on the perfect cell, with the atoms held. Those are the states that were stable in r²SCAN or might become so, with any other spin that lay lowest in PBEsol but that neither of the two could hold, and the hybrid hasn't tested any other charge. The valence-band top is the perfect cell's highest level, moved by r²SCAN's step from its k-point to the true top, and the gap of 2.3 eV is HSE06's by our DFT code.", "Where Mn has a partly filled d or f shell, its levels are less sure, since its structures and spins come from semilocal functionals, and a hybrid too can misplace such a shell.", "Only the nearest neighbours are listed, so longer bonds may be left out.", "The remaining notes are on the crystal's structure and ground state.", "The gap in r²SCAN is typically 20 to 30% too narrow, by our tests."], "structure": {"cell": {"a": 5.753}, "sites": [["Cd", "3c", 0, 0.5, 0.5], ["Zn", "1a", 0, 0, 0], ["S", "4e", 0.2365, 0.2365, 0.2365]], "relaxed_in": "r²SCAN", "starting_structure": "a calculated one from the Materials Project"}, "values": {"host_band_gap_eV": 2.33, "stable_charges": [0], "transition_levels": []}, "ground_state": {"method": "r²SCAN", "program": "our DFT code", "energy_above_hull_meV_per_atom": 13, "magnetic_order": "none"}, "notes_on_the_results": {"notes": ["Charges from +3 to −3 were calculated, in a supercell of 48 atoms whose images lie 10.0 Å apart. There, at one mean-value k-point, away from Γ, VASP relaxed 36 defect structures with PBEsol, and then, with r²SCAN, the best at each charge that the defect held. A relaxation stops, often at its first step in the second functional, once it is predicted to gain under 4 meV more in the first or 8 meV in the second, and that gain is counted. One that runs out of steps may have up to 50 meV left. The size correction (after Kumagai and Oba) uses a static permittivity of 9.1.", "The defect is neutral at every Fermi level, with no level found in the gap. No positive state was found to be stable in the gap (though the crossing (+1/0) lies only 0.20 eV inside the valence band). No negative state was found to be stable in the gap.", "Counting from the valence-band top, the study from r²SCAN's energies, in the same gap, has (+1/0) at 0.21 eV.", "At a charge of 0, with five unpaired electrons and 98% of the atoms' spin on one Mn, it has 4 S at 2.42 Å, where Zn had 4 S at 2.36 Å.", "In HSE06 some of the charge is in a band at a charge of −3, so that state is left out."]}, "run_times": {"this_property": ["Our DFT code, r²SCAN single point (8 atoms, 54 k-points): 11 s on 4 vCPUs (Intel Xeon).", "Our DFT code, HSE06 single point (8 atoms, 54 k-points): 15 s on 16 vCPUs (AMD EPYC).", "Our DFT code, r²SCAN single point with band energies (8 atoms, 5×5×5 k-mesh, bands at 4 k-points): 6 s on 4 vCPUs (AMD EPYC).", "Our DFT code, r²SCAN DFPT Γ-point phonons, permittivity and Born charges with their ground state (8 atoms, 5×5×5 k-mesh, further k-points of its own for the field's response): 21 s on 16 vCPUs (AMD EPYC).", "pydefect, finite-size charge corrections, 42 runs: 1 to 3 s each on 4 vCPUs, summing to 88 s.", "Its runs, timed or not, include those on the perfect crystal, and the semilocal search for the defect's structures."]}}